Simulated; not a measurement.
{"title": "Dissociative adsorption, on bare InP(110): WF₆ dissociates at its bond to F", "sort": "dissociative adsorption", "process": "Steps of this sort occur in chemical vapour and atomic layer deposition. These molecules and this surface are one of many combinations that were calculated for comparison, and need not be a working process.", "equation": "WF₆ → WF₅* + F*", "notation": "A star marks what is bound to the surface.", "surface": "bare InP(110)", "molecules": ["WF₆, tungsten hexafluoride"], "series": [{"series": "on several surfaces: WF₆ dissociates at its bond to F", "what_changes": "the surface", "here": "bare InP(110)"}], "method": {"slab": "The slab was cut from the bulk crystal, with 5 atomic layers and a bare, relaxed back. The lowest 2 are held. The cell has r²SCAN+rVV10's own lattice constants. For this record DFT relaxed all but the 24 held atoms of the slab's 60 (In₃₀P₃₀), in a periodic cell of 12.49 by 11.77 Å at 90° (1.47 nm²) that is 25 Å high.", "dft": "Plane-wave PAW DFT in our DFT code, with a cutoff of 570 eV (around which the plane waves fade out), a 2×2 mesh of k-points shifted from Γ by 0.5 and 0.5 of a step, Gaussian smearing of 0.01 eV and a dipole correction. Each gas is one molecule in a box, at the same cutoff. Structures were converged on r²SCAN+rVV10's own forces, to 0.03 eV/Å unless a doubt says otherwise, by our optimiser, in which a learned potential only chooses the next point. Each energy is then a single point with a search for lower electronic states, magnetic ones included. The values in HSE06-D3(BJ), rev-vdW-DF2 and RPBE are such single points on r²SCAN+rVV10's structures, and not those methods' own minima or saddles. RPBE has no dispersion term, so can put a state that dispersion binds, as it does a large adsorbed molecule, far too high.", "search": "Paths were searched with the potential PET-MAD (PET-MAD-S 1.6, learned from r²SCAN without spin), with D3(BJ) added. From 4 choices of reacting atoms it relaxed 224 poses with the bonds half made, tried to climb from 33 of them to saddles, and drove the bonds from 20 other starts, and found 35 paths, repeats included. The choices were of these sorts: with the molecule's W brought to a P atom bonded to three In, and its F to an In atom bonded to three P, across the bond between those; with the molecule's W brought to a P atom bonded to four In, and its F to an In atom bonded to three P, across the bond between those. A second learned potential made 164 further searches for saddles and relaxed 200 poses of the adsorbed gas. 9 of the lowest paths were then tried in DFT. The record gives one that runs downhill from the gas if there is one, and otherwise the lowest, preferring those without side reactions. Each saddle has a negative curvature in DFT, and was followed down on both sides. A lower path, or another reaction altogether, may exist. Any barrier between the gas and the path's start wasn't searched for in DFT.", "zero_point_terms": "They are harmonic, from the vibrations of 13 atoms at and around the reacting bonds, with all the others held. Each is for r²SCAN+rVV10's own states, and needn't suit a method whose value is between others.", "warnings": "The optimiser's points go through the program's interface for dynamics, which can warn of a trajectory's energy whenever the search jumps to an unrelated structure. A real change of electronic state at a given structure shows against its single point, and is then listed as a doubt."}, "known_errors": ["This sort of step missed our check against measurements. Against 2 measured activation energies of water's and methanol's sticking on Si(001), with zero-point terms added, r²SCAN+rVV10 was off by 0.45 eV on average (123% of their mean size), and too low in each. On the same structures the error was 0.27 eV (74%) in HSE06-D3(BJ), 0.33 eV (92%) in rev-vdW-DF2, 0.15 eV (40%) in RPBE. An apparent activation energy of sticking is only a rough measure of the saddle's energy from the gas. No precursor was checked.", "In 97 random steps of this kind, searched with one potential, a second search with twice the tries found a path more than 0.1 eV lower, or one with no barrier, in 16, where barriers averaged 0.9 eV. Three slower ones hadn't ended, and neither search can find a mechanism that wasn't among its routes.", "On our structures, mostly of non-metals, VASP's single points repeated 133 of r²SCAN+rVV10's barriers to 0.008 eV on average (1% of their mean size), and 159 reaction energies to 0.012 eV (1%). A finer k-mesh moved such values by under 0.01 eV on average (under 1%), and by 0.17 eV at most.", "Energies are electronic ones, extrapolated to no smearing, with no zero-point, thermal or entropy terms and no spin–orbit coupling. They hold for this slab and coverage, and the slab's size wasn't varied for this case."], "reacting_bonds": {"site_and_mechanism": "with the molecule's W brought to a P atom bonded to three In, and its F to an In atom bonded to three P, across the bond between those", "bonds_to_form": ["W61–P60", "F62–In50"], "bonds_to_break": ["W61–F62"], "bonds_free_to_break_or_stay": ["P60–In50"]}, "outcome": "Two saddles were found on the path.", "values": [{"quantity": "barrier", "definition": "The energy of saddle 2 less that of the adsorbed complex. It's the path's largest rise from a minimum to a later saddle. The path itself starts 0.07 eV above the latter, and no barrier between those two was calculated.", "eV": {"r²SCAN+rVV10": 0.89, "HSE06-D3(BJ)": 0.79, "rev-vdW-DF2": 0.85, "RPBE": 0.71}, "agreement": "The slab's 3 methods with dispersion span 0.10 eV, or 11% of r²SCAN+rVV10's value.", "zero_point_term_to_add_eV": {"r²SCAN+rVV10": -0.03}}, {"quantity": "saddle's energy from the gas", "definition": "The energy of saddle 2 less that of the reactants apart. It's negative where the saddle lies below the gas's level.", "eV": {"r²SCAN+rVV10": 0.03, "HSE06-D3(BJ)": -0.07, "rev-vdW-DF2": 0.27, "RPBE": 1.1}, "agreement": "The slab's 3 methods with dispersion disagree on the sign, and span 0.34 eV.", "zero_point_term_to_add_eV": {"r²SCAN+rVV10": 0.0}}, {"quantity": "reverse barrier", "definition": "The energy of saddle 2 less that of the path's end. It's the largest such rise on the way back from the path's end.", "eV": {"r²SCAN+rVV10": 0.5, "HSE06-D3(BJ)": 0.42, "rev-vdW-DF2": 0.57, "RPBE": 0.61}, "agreement": "The slab's 3 methods with dispersion span 0.15 eV, or 30% of r²SCAN+rVV10's value.", "zero_point_term_to_add_eV": {"r²SCAN+rVV10": 0.02}}, {"quantity": "largest rise", "definition": "Each method's own largest rise from one state to a later one, between the reactants and the products, among the states that it calculated. In r²SCAN+rVV10 it's from the adsorbed complex to saddle 2.", "eV": {"r²SCAN+rVV10": 0.89, "HSE06-D3(BJ)": 0.79, "rev-vdW-DF2": 0.85, "RPBE": 1.1}, "agreement": "The slab's 3 methods with dispersion span 0.10 eV, or 11% of r²SCAN+rVV10's value.", "zero_point_term_to_add_eV": {"r²SCAN+rVV10": -0.03}}, {"quantity": "adsorption energy", "definition": "The energy of the adsorbed complex less that of the reactants apart. It's negative where the gas binds, before it reacts. Only places near the reacting sites were searched.", "eV": {"r²SCAN+rVV10": -0.86, "HSE06-D3(BJ)": -0.86, "rev-vdW-DF2": -0.57, "RPBE": 0.38}, "agreement": "The slab's 3 methods with dispersion agree on the sign, and span 0.29 eV, or 34% of r²SCAN+rVV10's value. RPBE, without dispersion, has the opposite sign to r²SCAN+rVV10.", "zero_point_term_to_add_eV": {"r²SCAN+rVV10": 0.02}}, {"quantity": "reaction energy", "definition": "The energy of the path's end less that of the reactants apart. It's negative where the step releases energy. The product is the minimum in which this path ends, and may not be the lowest.", "eV": {"r²SCAN+rVV10": -0.47, "HSE06-D3(BJ)": -0.49, "rev-vdW-DF2": -0.29, "RPBE": 0.48}, "agreement": "The slab's 3 methods with dispersion agree on the sign, and span 0.20 eV, or 43% of r²SCAN+rVV10's value. RPBE, without dispersion, has the opposite sign to r²SCAN+rVV10.", "zero_point_term_to_add_eV": {"r²SCAN+rVV10": -0.03}}], "rate_constants": {"about": "log₁₀ of rates in s⁻¹ over one saddle at one site, by harmonic transition-state theory. Each takes its method's energies, and r²SCAN+rVV10's quantum vibrations of the atoms that the zero-point terms cover, with those under 50 cm⁻¹ raised to that. The spread is that of the methods with dispersion. It isn't the whole error, since tunnelling, other paths, anharmonic motion and the other atoms' entropy are left out. None is given where a barrier is too low for the theory, or from a molecule that the method binds by under 3kT. They haven't been checked against measurements, and aren't rates of growth or etching.", "tables": [{"of": "From the gas over saddle 2. It's for a free site and an ideal gas at 1 Torr, and holds while adsorbed molecules mostly desorb again. None is given where they would mostly fill the site.", "rates": [{"celsius": 100, "log10_per_second": {"r²SCAN+rVV10": 0.2, "HSE06-D3(BJ)": 1.5, "rev-vdW-DF2": -3.1, "RPBE": -14.2}, "spread_in_decades": 4.6}, {"celsius": 200, "log10_per_second": {"r²SCAN+rVV10": 0.4, "HSE06-D3(BJ)": 1.4, "rev-vdW-DF2": -2.2, "RPBE": -10.9}, "spread_in_decades": 3.6}, {"celsius": 300, "log10_per_second": {"r²SCAN+rVV10": 0.6, "HSE06-D3(BJ)": 1.5, "rev-vdW-DF2": -1.5, "RPBE": -8.8}, "spread_in_decades": 3.0}, {"celsius": 400, "log10_per_second": {"r²SCAN+rVV10": 0.8, "HSE06-D3(BJ)": 1.5, "rev-vdW-DF2": -1.0, "RPBE": -7.2}, "spread_in_decades": 2.5}]}, {"of": "From the adsorbed complex over saddle 2. The molecule can desorb instead, so this doesn't rank gases by how readily they react.", "rates": [{"celsius": 100, "log10_per_second": {"r²SCAN+rVV10": 1.1, "HSE06-D3(BJ)": 2.4, "rev-vdW-DF2": 1.6, "RPBE": null}, "spread_in_decades": 1.3}, {"celsius": 200, "log10_per_second": {"r²SCAN+rVV10": 3.6, "HSE06-D3(BJ)": 4.6, "rev-vdW-DF2": 4.0, "RPBE": null}, "spread_in_decades": 1.0}, {"celsius": 300, "log10_per_second": {"r²SCAN+rVV10": 5.3, "HSE06-D3(BJ)": 6.1, "rev-vdW-DF2": 5.6, "RPBE": null}, "spread_in_decades": 0.8}, {"celsius": 400, "log10_per_second": {"r²SCAN+rVV10": 6.4, "HSE06-D3(BJ)": 7.1, "rev-vdW-DF2": 6.7, "RPBE": null}, "spread_in_decades": 0.7}]}, {"of": "Backwards from the path's end over saddle 2.", "rates": [{"celsius": 100, "log10_per_second": {"r²SCAN+rVV10": 4.4, "HSE06-D3(BJ)": 5.5, "rev-vdW-DF2": 3.5, "RPBE": 3.0}, "spread_in_decades": 2.0}, {"celsius": 200, "log10_per_second": {"r²SCAN+rVV10": 5.9, "HSE06-D3(BJ)": 6.8, "rev-vdW-DF2": 5.2, "RPBE": 4.7}, "spread_in_decades": 1.6}, {"celsius": 300, "log10_per_second": {"r²SCAN+rVV10": 6.8, "HSE06-D3(BJ)": 7.5, "rev-vdW-DF2": 6.3, "RPBE": 5.9}, "spread_in_decades": 1.2}, {"celsius": 400, "log10_per_second": {"r²SCAN+rVV10": 7.5, "HSE06-D3(BJ)": 8.1, "rev-vdW-DF2": 7.0, "RPBE": 6.7}, "spread_in_decades": 1.1}]}]}, "notes": ["A separate search over sites and conformers found no product of this equation alone that lies more than 0.05 eV below this path's.", "HSE06-D3(BJ)'s values are less sure, since the program warned of saddle 2 (dispersion reference change)."], "states": {"about": "All of these are r²SCAN+rVV10's, unless a key names another method. An atom's number is its place in the cell, and a bonded neighbour is any atom within about 1.3 times the sum of the covalent radii, which at a saddle can be a mere contact. Energies count from the surface before the step, with any arriving gas far away. An imaginary wavenumber is from DFT's curvature along a direction that the optimiser's model gave, so its size is a lower limit. A slab's gap and edges are those of the whole thin slab at its k-points, surface states and underside included, so they aren't the material's own. Those points omit Γ, so they can overstate even the slab's gap, and serve only to compare states. Where a molecule has no bound empty level, its LUMO is a state of its box. The dipole is the whole cell's, and is positive where its positive end is on top.", "in_order": [{"state": "the surface before the step", "is": "a minimum", "lengths_Å": {"P60–In50": 2.51}, "bonded_neighbours_Å": {"In50": "P60 2.51, P56 2.51, P44 2.52", "P60": "In50 2.51, In54 2.51, In37 2.57"}, "bader_charges_e": {"In50": 0.87, "P60": -0.82}, "gap_eV": {"r²SCAN+rVV10": 1.87, "HSE06-D3(BJ)": 2.25}, "band_edges_from_the_vacuum_eV": {"r²SCAN+rVV10": {"highest_filled": -5.66, "lowest_empty": -3.79}, "HSE06-D3(BJ)": {"highest_filled": -5.86, "lowest_empty": -3.61}}, "dipole_e_Å": 0.0}, {"state": "the arriving gas", "is": "a molecule of WF₆", "lengths_Å": {"W61–F62": 1.84}, "bonded_neighbours_Å": {"W61": "F67 1.84, F66 1.84, F65 1.84, F62 1.84, F63 1.84, F64 1.84", "F62": "W61 1.84"}, "bader_charges_e": {"W61": 3.51, "F62": -0.58}, "homo_lumo_gap_eV": {"r²SCAN+rVV10": 5.94, "HSE06-D3(BJ)": 7.39}}, {"state": "the adsorbed complex", "is": "a minimum off the path, the lowest that was found with the gas whole, which may lie at another site", "energy_eV": -0.86, "lengths_Å": {"W61–F62": 1.94, "W61–P60": 2.71, "F62–In49": 2.55}, "bonded_neighbours_Å": {"In49": "P59 2.51, P43 2.53, P55 2.54, F62 2.55", "P60": "In54 2.54, In50 2.54, In37 2.58, W61 2.71", "W61": "F66 1.86, F63 1.86, F64 1.86, F67 1.86, F65 1.94, F62 1.94, P60 2.71", "F62": "W61 1.94, In49 2.55"}, "bader_charges_e": {"In49": 0.99, "P60": -0.82, "W61": 3.25, "F62": -0.7, "sum over the atoms from the gas": -0.54}, "gap_eV": {"r²SCAN+rVV10": 1.25, "HSE06-D3(BJ)": 1.8}, "dipole_e_Å": -0.34, "other_bonds_since_the_reactants": "In49–F62 and In53–F65 formed"}, {"state": "the path's start", "is": "a minimum", "energy_eV": -0.79, "lengths_Å": {"W61–P60": 2.71, "F62–In50": 3.44, "W61–F62": 1.86, "P60–In50": 2.53}, "other_bonds_since_the_reactants": "In49–F67 and In53–F63 formed"}, {"state": "saddle 1", "is": "a saddle", "energy_eV": -0.41, "lengths_Å": {"W61–P60": 2.56, "F62–In50": 2.47, "W61–F62": 1.95, "P60–In50": 2.53}, "angles_deg": {"F62–W61–P60": 76, "In50–P60–W61": 93, "W61–F62–In50": 113, "P60–In50–F62": 69}, "imaginary_wavenumber_per_cm": 26, "bonded_neighbours_Å": {"In50": "F62 2.47, P56 2.48, P44 2.50, P60 2.53", "P60": "In37 2.50, In54 2.52, In50 2.53, W61 2.56", "W61": "F63 1.85, F66 1.85, F64 1.86, F67 1.90, F62 1.95, F65 2.06, P60 2.56", "F62": "W61 1.95, In50 2.47"}, "bader_charges_e": {"In50": 1.02, "P60": -0.85, "W61": 3.16, "F62": -0.69, "sum over the atoms from the gas": -0.64}, "gap_eV": {"r²SCAN+rVV10": 1.29, "HSE06-D3(BJ)": 1.87}, "dipole_e_Å": -0.56, "other_bonds_since_the_reactants": "In54–F65 formed"}, {"state": "intermediate 1", "is": "a minimum", "energy_eV": -0.43, "lengths_Å": {"W61–P60": 2.52, "F62–In50": 2.27, "W61–F62": 2.03, "P60–In50": 2.54}, "other_bonds_since_the_reactants": "In54–F65 formed"}, {"state": "saddle 2", "is": "a saddle", "energy_eV": 0.03, "lengths_Å": {"W61–P60": 2.41, "F62–In50": 2.0, "W61–F62": 3.14, "P60–In50": 2.67}, "angles_deg": {"F62–W61–P60": 66, "In50–P60–W61": 98, "W61–F62–In50": 93, "P60–In50–F62": 82}, "imaginary_wavenumber_per_cm": 53, "bonded_neighbours_Å": {"In50": "F62 2.00, P56 2.51, P44 2.53, P60 2.67", "P60": "W61 2.41, In37 2.54, In54 2.55, In50 2.67", "W61": "F64 1.85, F66 1.85, F63 1.85, F67 1.88, F65 1.95, P60 2.41", "F62": "In50 2.00"}, "bader_charges_e": {"In50": 1.24, "P60": -0.86, "W61": 2.98, "F62": -0.74, "sum over the atoms from the gas": -0.85}, "gap_eV": {"r²SCAN+rVV10": 0.98, "HSE06-D3(BJ)": 1.48}, "dipole_e_Å": -0.51, "other_bonds_since_the_reactants": "In54–F65 formed"}, {"state": "the path's end", "is": "a minimum", "energy_eV": -0.47, "lengths_Å": {"W61–P60": 2.39, "F62–In50": 1.97, "W61–F62": 4.35, "P60–In50": 2.74}, "bonded_neighbours_Å": {"In50": "F62 1.97, P56 2.51, P44 2.54, P60 2.74", "P60": "W61 2.39, In54 2.60, In37 2.61, In50 2.74", "W61": "F66 1.83, F65 1.84, F64 1.88, F67 1.90, F63 1.92, P60 2.39", "F62": "In50 1.97"}, "bader_charges_e": {"In50": 1.24, "P60": -0.94, "W61": 3.04, "F62": -0.74, "sum over the atoms from the gas": -0.86}, "gap_eV": {"r²SCAN+rVV10": 0.69, "HSE06-D3(BJ)": 1.06}, "dipole_e_Å": -0.55, "other_bonds_since_the_reactants": "In49–F67 and In53–F63 formed"}]}, "structures": {"about": "Positions in Å of the reacting groups and the atoms that hold them, with the vacuum along +z. The slab is periodic in its plane, so two bonded atoms may be printed a cell apart. The minima and saddles are r²SCAN+rVV10's.", "the path's start": "In37 2.08 8.89 12.41; P44 4.16 4.40 12.50; In49 4.12 12.06 14.22; In50 4.28 6.28 14.16; In53 0.04 12.06 14.22; In54 -0.12 6.27 14.16; P56 6.28 7.60 14.81; P60 2.08 7.47 14.54; W61 2.08 9.09 16.72; F62 3.30 7.74 17.12; F63 0.86 9.95 15.51; F64 0.91 9.96 17.87; F65 0.88 7.71 17.12; F66 3.25 9.99 17.84; F67 3.29 9.95 15.49", "saddle 1": "In37 2.10 9.02 12.36; P44 4.18 4.32 12.44; In49 4.15 12.18 14.19; In50 4.33 6.14 14.16; In53 -0.01 12.19 14.18; In54 -0.14 6.14 14.26; P56 6.26 7.56 14.80; P60 2.09 7.31 14.18; W61 2.17 7.70 16.71; F62 3.36 6.18 16.43; F63 0.57 8.61 16.81; F64 1.68 6.99 18.35; F65 0.85 6.18 16.31; F66 3.66 8.20 17.69; F67 2.66 9.37 15.96", "saddle 2": "In37 2.10 9.02 12.32; P44 4.18 4.38 12.48; In49 4.15 12.19 14.20; In50 4.38 5.97 14.45; In53 0.02 12.18 14.19; In54 -0.21 6.14 14.17; P56 6.27 7.57 14.81; P60 2.08 7.29 14.18; W61 1.89 8.08 16.44; F62 3.55 5.42 16.18; F63 0.25 8.87 16.79; F64 2.05 7.48 18.18; F65 0.78 6.48 16.43; F66 3.72 8.24 16.59; F67 2.14 9.84 15.81", "the path's end": "In37 2.09 8.94 12.31; P44 4.17 4.43 12.49; In49 4.13 12.10 14.24; In50 4.37 5.99 14.48; In53 0.05 12.07 14.22; In54 -0.21 6.24 14.10; P56 6.26 7.60 14.83; P60 2.06 7.46 14.45; W61 2.05 8.89 16.37; F62 3.76 4.90 16.01; F63 0.72 10.01 15.56; F64 1.93 10.18 17.73; F65 0.75 7.92 17.23; F66 3.40 8.01 17.25; F67 3.37 10.03 15.61"}, "run_times": ["search for the step's paths with the learned potential PET-MAD and D3(BJ) (67 atoms): 2,603 s on 16 vCPUs (Intel Xeon).", "first guesses at the step's saddles with the learned potential PET-MAD and D3(BJ) (67 atoms): 225 s on 16 vCPUs (Intel Xeon).", "searches for saddles and their ends with a learned potential, and not DFT, 3 runs (67 atoms): 17 to 282 s each on one shared H100.", "turning groups about their bonds, with no energies: 2 s on 4 vCPUs (Intel Xeon).", "relaxations with a learned potential, and not DFT, 2 runs (67 atoms): 24 to 29 s each on one shared H100.", "checks of the proposed structures with the learned potential PET-MAD and D3(BJ), 2 runs (67 atoms): 17 to 181 s each on 8 vCPUs (AMD EPYC, Intel Xeon).", "r²SCAN+rVV10 relaxation in our DFT code, with the learned potential PET-MAD choosing the steps, 7 runs (60 to 67 atoms): 57 to 436 s each on 16 vCPUs (AMD EPYC, Intel Xeon).", "r²SCAN+rVV10 single point in our DFT code, with a search for lower electronic states, 12 runs (60 to 67 atoms): 124 to 448 s each on 16 vCPUs (AMD EPYC, AMD EPYC 9755, Intel Xeon, Intel Xeon 6975P-C).", "r²SCAN+rVV10 relaxation of a molecule in our DFT code, with the learned potential PET-MAD choosing the steps (7 atoms): 19 s on 8 vCPUs (AMD EPYC).", "r²SCAN+rVV10 single point of a molecule in our DFT code, with a search for lower electronic states (7 atoms): 31 s on 8 vCPUs (AMD EPYC).", "r²SCAN+rVV10 search for saddles and their ends in our DFT code, with the learned potential PET-MAD choosing the steps (67 atoms): 2,712 s on 16 vCPUs (AMD EPYC).", "search for the lowest product with the learned potential PET-MAD and D3(BJ) (67 atoms): 205 s on 16 vCPUs (Intel Xeon).", "rev-vdW-DF2 single point of a molecule in our DFT code, with a search for lower electronic states (7 atoms): 14 s on 8 vCPUs (AMD EPYC).", "RPBE single point of a molecule in our DFT code, with a search for lower electronic states (7 atoms): 11 s on 8 vCPUs (AMD EPYC).", "HSE06-D3(BJ) single point of a molecule in our DFT code, with a search for lower electronic states (7 atoms): 12 s on one H200.", "rev-vdW-DF2 single point in our DFT code, with a search for lower electronic states (60 atoms): 176 s on 16 vCPUs (Intel Xeon).", "RPBE single point in our DFT code, with a search for lower electronic states (60 atoms): 109 s on 16 vCPUs (Intel Xeon).", "HSE06-D3(BJ) single point in our DFT code, with a search for lower electronic states (60 atoms): 19 s on one H100.", "rev-vdW-DF2 single points on 4 structures in our DFT code, with a search for lower electronic states (67 atoms): 1,014 s on 16 vCPUs (Intel Xeon).", "RPBE single points on 4 structures in our DFT code, with a search for lower electronic states (67 atoms): 317 s on 16 vCPUs (AMD EPYC).", "HSE06-D3(BJ) single points on 4 structures in our DFT code, with a search for lower electronic states (67 atoms): 82 s on one H100.", "r²SCAN+rVV10 force constants by finite differences in our DFT code, 5 runs (60 to 67 atoms): 409 to 2,731 s each on 16 vCPUs (AMD EPYC, Intel Xeon).", "r²SCAN+rVV10 force constants by finite differences in our DFT code (7 atoms): 131 s on 8 vCPUs (AMD EPYC)."]}